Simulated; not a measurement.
{"formula": "K2TiCl6", "space_group": "Fm-3m", "property": "lattice thermal conductivity", "of": {"temperature_K": 300}, "method": {"name": "harmonic phonons by finite displacements in r²SCAN+rVV10", "program": "Our DFT code for the forces and phonopy 4.13 for the interpolation, with our own scripts for the force constants and sums", "known_error": "In our tests of r²SCAN, 11 of 136 crystals with a measured structure had an imaginary mode, and in 7 crystals whose lowest mode was at 20i to 73i cm⁻¹, VASP's lay within 9 cm⁻¹ of it."}, "notes": ["The remaining notes are on the crystal's structure and ground state.", "The gap of a halide in r²SCAN+rVV10 is typically 25 to 35% too narrow, by our tests."], "caution": "Some of these results are doubtful; see the notes after them.", "structure": {"cell": {"a": 9.684}, "sites": [["K", "8c", 0.25, 0.25, 0.25], ["Ti", "4a", 0, 0, 0], ["Cl", "24e", 0.2417, 0, 0]], "relaxed_in": "r²SCAN+rVV10", "starting_structure": "a measured one from the Crystallography Open Database"}, "values": {"conductivity_W_per_m_K": null}, "ground_state": {"method": "r²SCAN+rVV10", "program": "our DFT code", "energy_above_hull_meV_per_atom": 0, "magnetic_order": "none"}, "notes_on_the_results": {"notes": ["No conductivity was calculated, since the Boltzmann equation needs every phonon to be real.", "There are imaginary modes at 3 of the 6 wavevectors that were calculated. The lowest calculated mode is 25i cm⁻¹ at Γ. It has 100% of its kinetic energy on Cl. Cl moves furthest. So the crystal would probably distort at 0 K, unless zero-point motion prevents it. Heat can make such a structure stable, which harmonic phonons can't show."]}, "run_times": {"this_property": ["Our DFT code, r²SCAN+rVV10 single point (9 atoms, 128 k-points): 9 s on 4 vCPUs (AMD EPYC).", "Our DFT code, r²SCAN+rVV10 single point, 22 runs: from 8 s (9 atoms, 128 k-points) to 38 s (36 atoms, 32 k-points) on 16 vCPUs (AMD EPYC), summing to 8.2 min.", "Our DFT code, r²SCAN DFPT permittivity and Born charges with their ground state (9 atoms, 4×4×4 k-mesh, further k-points of its own for the field's response): 17 s on 4 vCPUs (AMD EPYC).", "phonopy, phonon spectrum and thermal properties from given force constants (9 atoms): 2 s on 4 vCPUs (AMD EPYC).", "phonopy, phonon density of states from given force constants (9 atoms): 2 s on 4 vCPUs (AMD EPYC).", "Together these used 2.2 vCPU-hours."]}}